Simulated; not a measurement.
{"formula": "Cu3(PO4)2·H2O", "space_group": "C2/c", "property": "magnetic ordering temperature, exchange couplings and magnons", "method": {"name": "r²SCAN+U (U = 3 eV on Cu) fit to collinear orders' energies, with a classical Monte Carlo", "program": "The DFT code and UppASD 6.0.2", "known_error": "Our tests had too few crystals with such spins to give its error."}, "notes": ["These values belong to the calculated collinear order, which may well not be the real one, and another order would have others.", "The couplings are from the energies of collinear orders, with the relaxed crystal held. 21 runs were made, in cells of up to 128 atoms. The k-meshes have 8 to 16 points.", "Without a U, this fit gave KCuF₃ five times its measured temperature, so with spins on Cu its temperatures may be far too high.", "The model leaves out anisotropy, which can hold a collinear order against a small gain.", "The Curie–Weiss temperature is much rougher than an ordering temperature, and can have the wrong sign where couplings compete.", "A coupling's neighbours are the number of such pairs that an atom of its first site has, on average.", "With the same couplings, quantum spins S would have mean-field and Curie–Weiss temperatures (S + 1)/S times as large as these classical ones.", "With a U the couplings and magnons may still be too strong. Classical spins order too low, which can hide that in the temperature.", "An element's sites are numbered as they come in the structure.", "The remaining notes are on the crystal's structure and ground state.", "In our tests on ten oxides and oxychlorides of divalent Cu, the gap in r²SCAN with a U missed measured ones by 0.4 eV on average, and was from 1.0 too narrow to 0.4 too wide.", "r²SCAN+U can choose the wrong magnetic order, or give one to a crystal that really has none."], "caution": "Some of these results are doubtful; see the notes after them.", "values": {"neel_temperature_K": null, "mean_field_temperature_K": null, "curie_weiss_temperature_K": -28, "model_keeps_the_order": false, "magnon_bandwidth_meV": null, "mean_spins_with_what_they_induce_μB": {"Cu1": 1.0, "Cu2": 1.0, "Cu3": 1.0}, "chief_couplings": [{"pair": "Cu3–Cu3", "distance_Å": 3.04, "neighbours": 1, "spins": "opposed", "J_meV": -1.77}, {"pair": "Cu1–Cu3", "distance_Å": 3.07, "neighbours": 1, "spins": "half opposed", "J_meV": -3.94}, {"pair": "Cu2–Cu3", "distance_Å": 3.29, "neighbours": 1, "spins": "opposed", "J_meV": -3.41}, {"pair": "Cu1–Cu2", "distance_Å": 3.41, "neighbours": 1, "spins": "opposed", "J_meV": -2.77}]}, "structure": {"cell": {"a": 17.84, "b": 6.198, "c": 12.113, "beta": 103.81}, "sites": [["Cu", "8f", 0.0885, 0.1864, 0.3586], ["Cu", "8f", 0.1133, 0.4136, 0.6775], ["Cu", "8f", 0.2663, 0.4046, 0.1005], ["H", "8f", 0.0309, -0.0087, 0.1369], ["H", "8f", 0.0481, 0.2307, 0.0965], ["P", "8f", 0.0674, 0.322, 0.9032], ["P", "8f", 0.2486, 0.106, 0.6451], ["O", "8f", 0.0187, 0.2624, 0.6235], ["O", "8f", 0.0229, 0.1488, 0.1489], ["O", "8f", 0.0815, 0.4917, 0.3236], ["O", "8f", 0.0964, 0.3827, 0.0273], ["O", "8f", 0.1102, 0.1211, 0.8718], ["O", "8f", 0.1648, 0.1649, 0.626], ["O", "8f", 0.2028, 0.2063, 0.3894], ["O", "8f", 0.2139, 0.4426, 0.2276], ["O", "8f", 0.2425, 0.4048, 0.9257]], "relaxed_in": "r²SCAN+U (U = 3 eV on Cu)", "starting_structure": "a measured one from the Crystallography Open Database"}, "ground_state": {"method": "r²SCAN+U", "program": "dft", "energy_above_hull_meV_per_atom": 0, "magnetic_order": "antiferromagnetic"}, "notes_on_the_results": {"notes": ["They are fitted to E = −Σ J e·e over pairs of unit vectors, so a positive J favours parallel spins. There are 7 couplings, out to 4.0 Å, which take in those of longer bonds. Of the couplings, 3 are too small to tell from none, and taken as none. The fit misses the energies by 0.49 meV per spin, where those energies span 8.4 meV per spin. So large a misfit could hide weak couplings that matter, so the results are rough.", "All of one atom's couplings add up to: Cu1 +2.77, Cu2 +6.17, Cu3 +5.18 meV. In such a sum each counts as positive where it favours this order. In the model, parallel spins lie 6.0 meV per spin above this order, with the structure held.", "Cooled in UppASD, the model ends in a spiral or canted state, 1.3 meV per spin below this order. That gain is 35.8% of the cooled state's energy. In that state the Cu1–Cu3 pairs at 3.07 Å that are parallel in this order have a mean cosine of −1.00.", "In a classical Monte Carlo (UppASD) the cooled state orders at 5.4 K, against 29 K in mean field. Since that state isn't the collinear order that was calculated, neither of its temperatures is given as a value. In one direction its order has next to no stiffness, since its layers or chains are hardly coupled or since couplings cancel, and a lone layer or chain of such spins never quite orders. So the Monte Carlo's figure is only an estimate: the temperature at which the order spreads across the finite sample that was simulated, or across one of its layers. Whether and where the real crystal orders would depend on its anisotropy and on quantum fluctuations, which are left out.", "The remaining notes are on the crystal's structure and ground state.", "In rougher runs, whose k-points may differ, another magnetic order lies only 2.9 meV per Cu above the one that is given, and has a gap in r²SCAN+U that is about 0.3 eV narrower."]}, "run_times": {"this_property": ["r²SCAN+U single point, 21 runs (spin-polarised): from 19 s (64 atoms, 16 k-points) to 2.0 min (128 atoms, 8 k-points) on 16 vCPUs, summing to 13 min.", "UppASD, classical Heisenberg Monte Carlo temperature scan with the model's ground state (24 spins and 28 couplings per cell, supercells of some thousands of spins): 91 s on 16 vCPUs (AMD EPYC).", "Together these used 3.9 vCPU-hours."]}}